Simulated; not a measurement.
{"formula": "Ba2Co4O7Cl", "space_group": "P-1", "property": "a calculation that gave no result", "of": {"calculation": "a sum over the Fermi surface"}, "method": {"name": "a sum over the Fermi surface, for the crystal as relaxed in r²SCAN+U (U = 2.3 eV on Co)", "program": "dft"}, "notes": ["The remaining notes are on the crystal's structure and ground state.", "r²SCAN+U can choose the wrong magnetic order, or give one to a crystal that really has none.", "With a U, an order of the d orbitals can distort a crystal far more than it really does."], "caution": "The crystal's structure or ground state is in some doubt; see the notes after the results.", "structure": {"cell": {"a": 5.725, "b": 5.74, "c": 15.554, "alpha": 79.56, "beta": 79.41, "gamma": 60.11}, "sites": [["Ba", "2i", 0.0692, 0.0708, 0.7908], ["Ba", "2i", 0.2129, 0.2102, 0.3642], ["Co", "1a", 0, 0, 0], ["Co", "1c", 0, 0.5, 0], ["Co", "1d", 0.5, 0, 0], ["Co", "1e", 0.5, 0.5, 0], ["Co", "2i", 0.2823, 0.28, 0.1552], ["Co", "2i", 0.3964, 0.3981, 0.809], ["Cl", "2i", 0.139, 0.142, 0.5803], ["O", "2i", 0.0522, 0.5899, 0.769], ["O", "2i", 0.1561, 0.1582, 0.0705], ["O", "2i", 0.1577, 0.6144, 0.0711], ["O", "2i", 0.3547, 0.3542, 0.9361], ["O", "2i", 0.3845, 0.8426, 0.9295], ["O", "2i", 0.4098, 0.9443, 0.2299], ["O", "2i", 0.4152, 0.4061, 0.2311]], "relaxed_in": "r²SCAN+U (U = 2.3 eV on Co)", "starting_structure": "a calculated one from the Materials Project"}, "ground_state": {"method": "r²SCAN+U", "program": "dft", "energy_above_hull_meV_per_atom": 23, "magnetic_order": "ferromagnetic", "kind_of_order_is_decided_in_this_method": false}, "notes_on_the_results": {"notes": ["The sums over the Fermi surface didn't settle. Its pockets are too small for the densest k-meshes that were used.", "The remaining notes are on the crystal's structure and ground state.", "The crystal's structure is within 0.1 Å of space group R-3m.", "The crystal's relaxation began in space group R-3m with 28 atoms in the primitive cell, and didn't keep that symmetry.", "The magnetic order is undecided, since a search that included doubled cells couldn't be completed, and an order in one may lie lower.", "The ground state's Fermi level lies about 0.1 eV above a gap of about 0.5 eV, with 1 electron between them for every 28 atoms, and about 0.1 eV below a gap of about 1.5 eV, with 1 hole between them for every 28 atoms. A functional without exact exchange, or a high symmetry, can spread out a carrier that the real crystal traps.", "The crystal comes out as a metal with its U, which suits insulators: a U favours moments, and an order of charges or orbitals that would open a gap can be missed."]}, "run_times": {"this_calculation": ["r²SCAN+U single point with band energies, 59 runs (28 atoms, 252 k-points, spin-polarised): from 2.5 min (bands at 98 k-points) to 6.0 min (bands at 340 k-points) on 16 vCPUs, summing to 4.4 h.", "BoltzTraP2, band interpolation and Boltzmann transport, 4 runs (28 atoms, 2 bands): from 2 s (98 irreducible k-points) to 18 s (1,933 irreducible k-points) on 4 vCPUs (AMD EPYC), summing to 26 s.", "BoltzTraP2, band interpolation and Boltzmann transport, 2 runs (28 atoms, 2 bands): 65 s (5,442 irreducible k-points) and 6.2 min (11,194 irreducible k-points) on 32 vCPUs.", "Together these used 75 vCPU-hours."]}}